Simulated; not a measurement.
{"formula": "ScCo2RuC", "space_group": "P4/mmm", "property": "surface energy and work function", "of": {"face": "(1 0 0)", "terminations": ["CoRuC, with ScCo at 1.92 Å beneath it as cut", "ScCo, with CoRuC at 1.92 Å beneath it as cut"]}, "method": {"name": "r²SCAN on a slab", "program": "dft", "known_error": "In our r²SCAN tests on four faces of Fe and Ni, work functions were 0.25 to 1.0 eV too low, and Fe's mean surface energy matched measurement; other magnets' are untested."}, "notes": ["The slab was started in the crystal's magnetic order, and no other was tried at the face.", "The surface stress is rough: in our test on one face of a metal, it went from 0.8 to 1.9 N/m with the mesh and the thickness.", "The moments are sizes, for each element's outermost atoms, however deep those lie. Each is within a sphere whose radius is about 0.4 of its atom's shortest bond, so a change in that bond at the face changes the value by that alone.", "The slab's two sides differ, so its energy and stress are their means, and any pair of numbers is in the order of the terminations.", "The slab is bare and stoichiometric. A learned potential (PET-OMat) chose its cut and starting positions, from which r²SCAN relaxed it, with its middle held. A reconstruction may have been missed, and no other thickness was tried.", "The remaining notes are on the crystal's structure and ground state.", "r²SCAN puts the magnetic metals Cr, Fe and Co too low in energy beside many of their compounds, so one that has been made can seem unstable, most of all where that element is among its competing phases.", "r²SCAN can give a metal moments that are too large, or that the real one lacks, and can choose the wrong order."], "values": {"mean_surface_energy_J_per_m2": 2.24, "work_function_eV": [4.91, 3.89], "mean_tensile_surface_stress_averaged_over_directions_N_per_m": 2.8, "outer_atoms_move_out_from_slab_middle_A": [{"Co": -0.09, "Ru": -0.07, "C": 0.08}, {"Sc": 0.07, "Co": -0.06}], "moment_within_spheres_of_topmost_atoms_μB": [{"Co": 1.4}, {"Co": 1.42}], "their_moment_within_spheres_in_the_crystal_μB": [{"Co": 1.06}, {"Co": 1.06}]}, "structure": {"cell": {"a": 3.838, "c": 4.029}, "sites": [["Sc", "1a", 0, 0, 0], ["Co", "2e", 0, 0.5, 0.5], ["Ru", "1c", 0.5, 0.5, 0], ["C", "1d", 0.5, 0.5, 0.5]], "relaxed_in": "r²SCAN", "starting_structure": "a calculated one from the Open Quantum Materials Database", "slab": {"atoms": 30, "thickness_A": 11.5, "surface_cell": {"a": 3.84, "b": 8.06, "gamma": 90.0}}}, "ground_state": {"method": "r²SCAN", "program": "dft", "energy_above_hull_meV_per_atom": 55, "magnetic_order": "antiferromagnetic"}, "notes_on_the_results": {"notes": ["The cut breaks 12.9 Co–Co (2.71 Å), 12.9 Co–Ru (2.78 Å), 12.9 Sc–Co (2.78 Å), 12.9 Sc–Ru (2.71 Å) and 6.5 Co–C (1.92 Å) bonds per nm², for the two new faces together."]}, "run_times": {"this_property": ["The learned potential PET-OMat, first guess at the structure, which DFT may not use (10 atoms): 4 s on 4 vCPUs (AMD EPYC).", "The learned potential PET-OMat, screening and relaxations of candidate slabs, 3 runs (at most 96 atoms): from 29 s (1 face) to 2.3 min (12 faces) on 16 vCPUs, summing to 3.2 min.", "r²SCAN relaxation in a fixed cell, 3 runs (spin-polarised, cell with vacuum): from 80 s (20 atoms, 100 k-points, 5 steps) to 7.5 min (40 atoms, 40 k-points, 7 steps) on 16 vCPUs (Intel Xeon), summing to 12 min.", "r²SCAN single point, 6 runs (spin-polarised): from 29 s (10 atoms, 1,800 k-points) to 3.7 min (30 atoms, 105 k-points, cell with vacuum) on 16 vCPUs, summing to 9.8 min.", "Together these used 6.7 vCPU-hours.", "These runs were for 3 cuts of its faces together."]}}